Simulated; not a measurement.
{"formula": "Sr2RhZn5", "space_group": "I4mm", "property": "relaxed structure and formation energy", "method": {"name": "r²SCAN", "program": "dft", "known_error": "On alloys and other crystals with few anions or none in our tests, it missed measured formation enthalpies by 0.05 eV per atom and volumes by 1.5% on average. Its competing phases and elements may have used any of our builds. Put on one zero, their energies agreed within 0.13 meV per atom in nine of ten, but about one magnetic run in fifty ended in another state."}, "notes": ["A learned potential took the relaxation's first steps, and DFT finished it. No distortion of lower symmetry was looked for, except any that an order of spins or orbitals brings, so the crystal may be unstable against one.", "The hull is built from a list of measured and predicted phases of these elements, in the same method. Most of those were relaxed by a learned potential and then loosely by DFT, which in a few left the potential's cell as it was.", "In our tests the cohesive energies of 22 transition metals missed by 0.4 eV per atom on average, and a compound carries its elements' errors in proportion.", "The states at the Fermi level are averaged over about 0.1 eV.", "A label such as Zn1 counts that element's sites, in the structure's order.", "The formation energy is relative to fcc Sr (ferromagnetic in r²SCAN, unlike the real metal; the moments lower that metal by about 8 meV per Sr atom), fcc Rh and hcp Zn.", "Our list of phases has no other structure of this formula, so none was compared."], "values": {"formation_energy_eV_per_atom": -0.235, "energy_above_hull_meV_per_atom": 99, "cohesive_energy_eV_per_atom": 2.28, "band_gap_eV": 0.0, "states_at_fermi_level_per_eV_per_atom": 0.57, "unenhanced_sommerfeld_coefficient_mJ_per_K2_per_mol_of_atoms": 1.35, "density_g_per_cm3": 5.39, "volume_Å3_per_atom": 23.32, "magnetic_order": "none", "dimensions_of_bonding": 3, "is_polar": true, "nearest_neighbours_Å": {"Rh–Zn": 2.46, "Zn–Zn": 2.55, "Sr–Zn": 3.19}, "neighbours": {"Sr": "10 Zn (2 at 3.19, 4 at 3.37 and 4 at 3.43 Å) and 2 Rh at 3.26 Å", "Rh": "5 Zn (4 at 2.46 and 1 at 2.60 Å) and 4 Sr at 3.26 Å", "Zn1": "4 Zn at 2.55 Å, 1 Rh at 2.60 Å and 4 Sr at 3.19 Å", "Zn2": "1 Rh at 2.46 Å, 5 Zn (1 at 2.55, 2 at 2.90 and 2 at 3.00 Å) and 4 Sr (2 at 3.37 and 2 at 3.43 Å)"}, "lowest_mixture_of_other_formulas": [{"formula": "SrRhZn2", "space_group": "Pnma", "share_of_atoms": 0.5, "formation_energy_eV_per_atom": -0.416, "structure_is_from": "Alexandria"}, {"formula": "SrZn2", "space_group": "Imma", "share_of_atoms": 0.25, "formation_energy_eV_per_atom": -0.246, "structure_is_from": "the Materials Project"}, {"formula": "SrZn5", "space_group": "Pnma", "share_of_atoms": 0.25, "formation_energy_eV_per_atom": -0.26, "structure_is_from": "the Materials Project"}], "energy_above_that_mixture_meV_per_atom": 99}, "structure": {"cell": {"a": 5.895, "c": 10.737}, "sites": [["Sr", "4b", 0, 0.5, 0], ["Rh", "2a", 0, 0, 0.129], ["Zn", "2a", 0, 0, 0.8873], ["Zn", "8c", 0.2458, 0.2458, 0.746]], "relaxed_in": "r²SCAN", "before_relaxation": {"source": "a calculated one from the Alexandria database", "space_group": "I4mm", "cell": {"a": 5.942, "c": 10.916}, "sites": [["Sr", "4b", 0, 0.5, 0], ["Rh", "2a", 0, 0, 0.1235], ["Zn", "2a", 0, 0, 0.8861], ["Zn", "8c", 0.248, 0.248, 0.7457]]}}, "notes_on_the_results": {"notes": ["No lower state came from starting with parallel spins."]}, "run_times": {"relaxation_and_ground_state": ["The learned potential PET-MAD, first guess at the structure, which DFT may not use (8 atoms): 13 s on 4 vCPUs (AMD EPYC).", "r²SCAN single point, 5 runs (8 atoms): from 9 s (200 k-points, light settings) to 24 s (600 k-points) on 4 vCPUs, summing to 87 s.", "r²SCAN relaxation (8 atoms, 200 k-points, 6 steps): 25 s on 4 vCPUs (Intel Xeon).", "r²SCAN single point with band energies (8 atoms, 245 k-points, bands at 114 k-points): 38 s on 4 vCPUs (AMD EPYC).", "Together these used 11 vCPU-minutes."]}}